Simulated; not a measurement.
{"formula": "C18H6Ca3O12", "space_group": "R-3", "property": "band gap", "method": {"name": "HSE06, without phonons or spin–orbit coupling, but for the values that name the coupling", "program": "dft"}, "notes": ["Coordinates of k are in the reciprocal axes of the conventional cell."], "values": {"band_gap_eV": 4.52, "gap_type": "direct", "valence_top_at": "zone-boundary point k = (0.5, 0, 0.5)", "conduction_bottom_at": "zone-boundary point k = (0.5, 0, 0.5)", "least_direct_gap_eV": 4.52, "band_gap_with_spin_orbit_eV": 4.52}, "structure": {"cell": {"a": 8.981, "c": 18.837}, "sites": [["Ca", "3a", 0, 0, 0], ["Ca", "6c", 0, 0, 0.1757], ["H", "18f", 0.0162, 0.2832, 0.4117], ["C", "18f", 0.0037, 0.3559, 0.2471], ["C", "18f", 0.009, 0.1591, 0.409], ["C", "18f", 0.0091, 0.1597, 0.5906], ["O", "18f", 0.0005, 0.2182, 0.234], ["O", "18f", 0.0367, 0.8338, 0.0832]], "relaxed_in": "r²SCAN+rVV10", "starting_structure": "a measured one from the Crystallography Open Database"}, "ground_state": {"method": "r²SCAN+rVV10", "program": "dft", "energy_above_hull_meV_per_atom": 171, "band_gap_eV": 3.71, "magnetic_order": "none"}, "notes_on_the_results": {"notes": ["The valence bands are as high at the zone-boundary point k = (0, 0.5, 1), to within 0.01 eV.", "The conduction bands are as low at a point near k = (0.16, 0.3, 0.57), to within 0.01 eV.", "Spin–orbit coupling doesn't change the gap in r²SCAN on this structure, and so is taken not to change HSE06's."], "on_the_method": {"known_error": "In our tests on crystals other than halides to which it gave 4 to 6 eV, HSE06 missed 14 measured band gaps by 0.4 eV on average, nearly always too narrow, and 28 edges of absorption by as much, either way."}}, "run_times": {"this_property": ["HSE06 single point with band energies (39 atoms, 16 k-points, bands at 4 k-points): 49 s on 16 vCPUs (AMD EPYC).", "r²SCAN single point (39 atoms, 3×3×3 k-mesh): 11 s on 4 vCPUs (AMD EPYC).", "r²SCAN single point (39 atoms, 98 k-points): 10 s on 16 vCPUs (AMD EPYC).", "r²SCAN single point with band energies, 3 runs (39 atoms, 3×3×3 k-mesh): from 10 s (bands at 15 k-points) to 14 s (bands at 61 k-points) on 16 vCPUs (AMD EPYC), summing to 37 s.", "r²SCAN+SOC single point with band energies (39 atoms, 3×3×3 k-mesh, with a search for the band edges over many further k-points): 16 s on 16 vCPUs (AMD EPYC).", "Together these used 31 vCPU-minutes.", "Of these, the runs added for a study of the band edges with spin–orbit coupling (methods run: r²SCAN, r²SCAN+SOC) used 18 vCPU-minutes.", "A calculation may also rest on runs that weren't added for it."]}}